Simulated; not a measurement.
{"formula": "SrZrGeO5", "space_group": "C2/c", "property": "band gap under pressure", "method": {"name": "r²SCAN, from cells of slightly less and more volume with the shape and atoms relaxed, at 0 K", "program": "dft", "known_error": "In our tests of r²SCAN on nine mostly stiff crystals without moments, the gap's dE/d ln V was on average 1.0 eV from the measured one and its dE/dP 7 meV per GPa, though a soft crystal's error per GPa can be many times that."}, "notes": ["The remaining notes are on the crystal's structure and ground state.", "The gap in r²SCAN is typically 20 to 30% too narrow, by our tests."], "structure": {"cell": {"a": 6.985, "b": 9.364, "c": 7.526, "beta": 113.27}, "sites": [["Sr", "4e", 0, 0.3311, 0.25], ["Zr", "4a", 0, 0, 0], ["Ge", "4e", 0, 0.6822, 0.25], ["O", "4e", 0, 0.0754, 0.25], ["O", "8f", 0.1017, 0.2104, 0.6155], ["O", "8f", 0.184, 0.4344, 0.9128]], "relaxed_in": "r²SCAN", "starting_structure": "a calculated one from the Alexandria database"}, "values": {"gap_slope_with_pressure_meV_per_GPa": 27.3, "gap_slope_with_log_volume_eV": -2.8, "least_direct_gap_slope_with_log_volume_eV": -2.8, "hydrostatic_bulk_modulus_GPa": 103}, "ground_state": {"method": "r²SCAN", "program": "dft", "energy_above_hull_meV_per_atom": 0, "band_gap_eV": 4.35, "magnetic_order": "none"}, "notes_on_the_results": {"notes": ["With 2% less and more volume (steps of 0.02 in ln V), and the shape and atoms relaxed, the pressure changes by +2.13 and −1.97 GPa, which is a bulk modulus of 103 GPa. Each 1% of volume changes a by 0.54%, b by 0.17% and c by 0.43%, and the angles too.", "The r²SCAN gap changes by +55 meV when squeezed and by −57 meV when stretched, so dE/d ln V is −2.80 eV and dE/dP is 27.3 meV per GPa.", "The gap stays direct, so the least direct gap has nearly the same slope."]}, "run_times": {"this_property": ["r²SCAN relaxation in a fixed cell, 7 runs (16 atoms, 180 k-points): from 9 s (1 step) to 25 s (5 steps) on 16 vCPUs (AMD EPYC), summing to 2.2 min.", "r²SCAN single point with band energies, 3 runs (16 atoms, 45 k-points): from 10 s (bands at 58 k-points) to 11 s (bands at 56 k-points) on 16 vCPUs (AMD EPYC), summing to 31 s.", "Together these used 43 vCPU-minutes."]}}